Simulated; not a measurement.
{"material": "HfO2 with Sr on 3.12% of the cation sites and compensating vacancies on 1.56% of the O sites, stress-free", "series": ["Fluorite oxides with 1 Sr on cation sites and 1 anion vacancy, in a cell of 32 formula units, stress-free: the host changes", "HfO2 with 1 X on cation sites and 1 anion vacancy, in a cell of 32 formula units, stress-free: the element X changes", "HfO2 with n Sr on cation sites and n anion vacancies, in a cell of 32 formula units, stress-free: the number n changes"], "method": "Plane-wave PAW DFT in our DFT code, with static nuclei, in a neutral periodic cell of 32 formula units, Hf31SrO63. Structures were searched with the learned potential PET-MAD, which also proposed the steps, and relaxed on r²SCAN+rVV10's forces at the k-point (¼, ¼, ¼). Values in r²SCAN, PBEsol and LDA are each relaxed again in that functional, on its own lattice, and HSE06's are single points on the r²SCAN+rVV10 structures. Energies, gaps and charges are taken on four k-points that include Γ, after a search for lower electronic states, which also tries spin in the main method, and in the others if the gap is narrow. A gap is between the last filled and the first empty level there, a defect's included. The smooth cutoff is centred at 570 eV, or 510 eV in HSE06. The cell's edges are free and its angles held, but for the monoclinic phase's own. The polar phase's long axis is a, its polar and spacer layers alternate along b, and its polar axis is c. Space groups are those of the pure oxides. Each phase was tested for a plateau by relaxing its atoms further, towards 0.001 eV/Å, and then its cell if they moved, and any fall of over 0.5 meV per formula unit was kept. The cations are in one fixed quasi-random arrangement. Coordinations are Hoppe's effective ones, with their weighted bond lengths. PET-MAD tried each compensating vacancy or guest anion on each site in turn, separately in each stress-free phase. The search for the tetragonal phase leans against forms in which Hf and Zr lose their eighth bond, and of two searches for a sevenfold phase, one that keeps it whole is preferred to one that half collapses. Two cells' levels are lined up by the mean electrostatic potential at their O atoms. There is no vibrational, surface or interface energy.", "known_errors": ["The checks against measurements give mean differences, for r²SCAN+rVV10 unless another method is named. Our marks were set beforehand. A value's is in brackets, and changes between compositions or stresses have to be within 50% of their size, with 80% going the right way.", "The polar phase's lattice constants, against measured ones of HfO2 with Ce, Y or Zr and of ZrO2: 0.6% off on 16 values (mark 1%). This met our marks.", "The HSE06 gap, against a film of Hf0.5Zr0.5O2: 6% too high on 1 value (mark 10%). This met our marks.", "The tetragonal phase's energy over the monoclinic's at 0 K, against the heats of that change in hot HfO2 and ZrO2: 28% too high on 2 values (mark 30%); the change is 98% off. This missed our marks.", "Whether the dopants with which one lab found a high remanent polarisation (Y, La, Sr, Ba, Nd, Sm and Er) favour polar over monoclinic HfO2, at 6.25%, more than those with a low one (Al, Ga, In, Mg, Co and Ni): 42 of 42 pairs go the right way. This met our marks. The order within either group wasn't tested.", "Which way HfO2's phases move with more Y, Sr, Ba, Mg or Ce, against experiment: 5 of 6 go the right way. This met our marks. The wrong one is Mg's.", "Other dopants weren't checked, nor the effects of vacancies or strain.", "VASP's r²SCAN+rVV10 differs by 6% on 23 energies (of 36 meV per formula unit on average).", "In undoped crystals, on 33 energies (of 47 meV per formula unit on average), the differences from the RPA are 6% for r²SCAN+rVV10, 33% for r²SCAN, 13% for PBEsol, 35% for LDA and 50% for HSE06.", "A doped cell's stress-free phases are searched twice, the second time harder. So a lower form may remain.", "Another quasi-random arrangement of the dopants changed 84 energies between phases by 24% on average, and 28 meV per formula unit at most."], "doubts": ["Some of these results are doubtful; see the notes after them."], "energy_over_the_polar_phase_meV_per_formula_unit": {"monoclinic (P2₁/c)": {"r²SCAN+rVV10": -31.2, "r²SCAN": -48.2, "PBEsol": -47.4, "LDA": -35.7, "HSE06": -57.0, "methods_agree_on_the_sign": "yes"}, "antipolar orthorhombic (Pbca)": {"r²SCAN+rVV10": -19.2, "r²SCAN": -16.7, "PBEsol": -16.0, "LDA": -17.1, "HSE06": -14.7, "methods_agree_on_the_sign": "yes"}, "tetragonal (P4₂/nmc)": {"r²SCAN+rVV10": 44.7, "r²SCAN": 43.6, "PBEsol": 39.4, "LDA": 37.6, "HSE06": 38.4, "methods_agree_on_the_sign": "yes"}, "non-polar orthorhombic (Pbcn)": {"r²SCAN+rVV10": 81.0, "r²SCAN": 38.9, "PBEsol": 76.5, "HSE06": 18.4, "methods_agree_on_the_sign": "yes among these, but there is no value in LDA"}}, "lowest_of_these": {"r²SCAN+rVV10": "monoclinic", "r²SCAN": "monoclinic", "PBEsol": "monoclinic", "LDA": "monoclinic", "HSE06": "monoclinic"}, "changes": {"from": "HfO2, stress-free", "the monoclinic (P2₁/c) phase's energy over the polar phase's, in meV per formula unit": {"r²SCAN+rVV10": 13.0, "r²SCAN": 13.5, "PBEsol": 13.4, "LDA": 13.9, "HSE06": 12.3, "methods_agree_on_the_sign": "yes"}, "the antipolar orthorhombic (Pbca) phase's energy over the polar phase's, in meV per formula unit": {"r²SCAN+rVV10": 0.6, "r²SCAN": -0.7, "PBEsol": 0.7, "LDA": 1.5, "HSE06": -1.3, "methods_agree_on_the_sign": "too close to tell"}, "the tetragonal (P4₂/nmc) phase's energy over the polar phase's, in meV per formula unit": {"r²SCAN+rVV10": -36.6, "r²SCAN": -39.1, "PBEsol": -35.9, "LDA": -30.7, "HSE06": -38.8, "methods_agree_on_the_sign": "yes"}, "the non-polar orthorhombic (Pbcn) phase's energy over the polar phase's, in meV per formula unit": {"r²SCAN+rVV10": 15.1, "r²SCAN": 18.5, "PBEsol": 13.9, "HSE06": 22.5, "methods_agree_on_the_sign": "yes among these, but there is no value in LDA"}, "the polar phase's gap, in eV": {"r²SCAN+rVV10": -0.82, "r²SCAN": -0.76, "PBEsol": -0.7, "LDA": -0.73, "HSE06": -0.85, "methods_agree_on_the_sign": "yes"}, "the polar phase's last filled and first empty levels, in eV": {"HSE06": [0.01, -0.85]}}, "phases": {"polar orthorhombic (Pca2₁)": {"search": "PET-MAD relaxed 91 starts, of which 91 kept this phase, and r²SCAN+rVV10 refined 4.", "r²SCAN+rVV10": {"a_b_c_A": [5.243, 5.022, 5.067], "volume_per_cation_site_A3": 33.36, "by_element": {"Sr": {"coordination": 6.3, "bond_A": 2.435, "bader_charge_e": 1.59}, "Hf": {"coordination": 6.7, "bond_A": 2.128, "bader_charge_e": 2.73}, "O": {"coordination": 3.4, "bond_A": 2.129, "bader_charge_e": -1.37}}, "mean_anion_shifts_from_fluorite_A": {"tetragonal_along_a": 0.346, "polar_along_c": 0.282, "antipolar_along_c": 0.283}, "rms_shift_from_the_pure_phase_A": 0.1}, "r²SCAN": {"a_b_c_A": [5.259, 5.035, 5.083]}, "PBEsol": {"a_b_c_A": [5.24, 5.023, 5.065]}, "LDA": {"a_b_c_A": [5.193, 4.982, 5.02]}, "gap_eV": {"r²SCAN+rVV10": 4.16, "r²SCAN": 4.22, "PBEsol": 3.68, "LDA": 3.64, "HSE06": 5.29}, "lowest_sites_found": [{"what": "anion vacancy", "bonded_sites": ["Hf", "Hf", "Sr"], "nearest_dopant_A": 2.0}]}, "monoclinic (P2₁/c)": {"search": "PET-MAD relaxed 91 starts, of which 91 kept this phase, and r²SCAN+rVV10 refined 4.", "r²SCAN+rVV10": {"a_b_c_A": [5.272, 5.1, 5.198], "angles_deg": [90.0, 90.0, 99.1], "volume_per_cation_site_A3": 34.5, "by_element": {"Sr": {"coordination": 5.6, "bond_A": 2.388, "bader_charge_e": 1.59}, "Hf": {"coordination": 6.6, "bond_A": 2.123, "bader_charge_e": 2.72}, "O": {"coordination": 3.4, "bond_A": 2.127, "bader_charge_e": -1.36}}}, "r²SCAN": {"a_b_c_A": [5.305, 5.124, 5.197], "angles_deg": [90.0, 90.0, 99.3]}, "PBEsol": {"a_b_c_A": [5.285, 5.11, 5.189], "angles_deg": [90.0, 90.0, 99.5]}, "LDA": {"a_b_c_A": [5.227, 5.059, 5.155], "angles_deg": [90.0, 90.0, 99.4]}, "gap_eV": {"r²SCAN+rVV10": 4.3, "r²SCAN": 4.37, "PBEsol": 3.81, "LDA": 3.74, "HSE06": 5.41}, "last_filled_and_first_empty_levels'_shifts_from_the_polar_phase_eV": {"HSE06": [0.05, 0.16]}, "lowest_sites_found": [{"what": "anion vacancy", "bonded_sites": ["Hf", "Hf", "Sr"], "nearest_dopant_A": 2.1}]}, "antipolar orthorhombic (Pbca)": {"search": "PET-MAD relaxed 91 starts, of which 91 kept this phase, and r²SCAN+rVV10 refined 2.", "r²SCAN+rVV10": {"a_b_c_A": [5.237, 4.998, 5.076], "volume_per_cation_site_A3": 33.21, "by_element": {"Sr": {"coordination": 6.3, "bond_A": 2.458, "bader_charge_e": 1.6}, "Hf": {"coordination": 6.7, "bond_A": 2.129, "bader_charge_e": 2.73}, "O": {"coordination": 3.4, "bond_A": 2.129, "bader_charge_e": -1.37}}}, "r²SCAN": {"a_b_c_A": [5.247, 5.013, 5.091]}, "PBEsol": {"a_b_c_A": [5.233, 4.997, 5.074]}, "LDA": {"a_b_c_A": [5.189, 4.954, 5.027]}, "gap_eV": {"r²SCAN+rVV10": 4.76, "r²SCAN": 4.77, "PBEsol": 4.19, "LDA": 3.95, "HSE06": 5.92}, "last_filled_and_first_empty_levels'_shifts_from_the_polar_phase_eV": {"HSE06": [-0.08, 0.55]}, "lowest_sites_found": [{"what": "anion vacancy", "bonded_sites": ["Hf", "Hf", "Sr"], "nearest_dopant_A": 2.0}]}, "tetragonal (P4₂/nmc)": {"search": "PET-MAD relaxed 107 starts, of which 77 kept this phase, and r²SCAN+rVV10 refined 15.", "r²SCAN+rVV10": {"a_b_c_A": [5.172, 5.082, 5.085], "volume_per_cation_site_A3": 33.41, "by_element": {"Sr": {"coordination": 7.6, "bond_A": 2.525, "bader_charge_e": 1.6}, "Hf": {"coordination": 6.6, "bond_A": 2.13, "bader_charge_e": 2.73}, "O": {"coordination": 3.3, "bond_A": 2.134, "bader_charge_e": -1.37}}, "rms_shift_from_the_pure_phase_A": 0.37, "share_of_Hf_and_Zr_with_eight_bonds_of_those_that_vacancies_allow": 0.33}, "r²SCAN": {"a_b_c_A": [5.191, 5.094, 5.099]}, "PBEsol": {"a_b_c_A": [5.167, 5.081, 5.085]}, "LDA": {"a_b_c_A": [5.113, 5.038, 5.04]}, "gap_eV": {"r²SCAN+rVV10": 4.77, "r²SCAN": 4.78, "PBEsol": 4.19, "LDA": 4.18, "HSE06": 5.93}, "last_filled_and_first_empty_levels'_shifts_from_the_polar_phase_eV": {"HSE06": [0.1, 0.74]}, "lowest_sites_found": [{"what": "anion vacancy", "bonded_sites": ["Hf", "Hf", "Hf", "Sr"], "nearest_dopant_A": 2.1}]}, "non-polar orthorhombic (Pbcn)": {"search": "PET-MAD relaxed 91 starts, of which 91 kept this phase, and r²SCAN+rVV10 refined 2.", "r²SCAN+rVV10": {"a_b_c_A": [5.67, 4.935, 5.205], "volume_per_cation_site_A3": 36.41, "by_element": {"Sr": {"coordination": 5.7, "bond_A": 2.438, "bader_charge_e": 1.61}, "Hf": {"coordination": 5.7, "bond_A": 2.078, "bader_charge_e": 2.73}, "O": {"coordination": 2.9, "bond_A": 2.08, "bader_charge_e": -1.37}}}, "r²SCAN": {"a_b_c_A": [5.725, 4.925, 5.234]}, "PBEsol": {"a_b_c_A": [5.676, 4.935, 5.203]}, "gap_eV": {"r²SCAN+rVV10": 4.2, "r²SCAN": 4.21, "PBEsol": 3.8, "HSE06": 5.31}, "last_filled_and_first_empty_levels'_shifts_from_the_polar_phase_eV": {"HSE06": [-0.24, -0.22]}, "lowest_sites_found": [{"what": "anion vacancy", "bonded_sites": ["Hf", "Hf", "Sr"], "nearest_dopant_A": 2.0}]}}, "r²SCAN+rVV10_structure_of_the_polar_phase": {"cell_A": [[10.487, 0.0, 0.0], [0.0, 10.045, 0.0], [0.0, 0.0, 10.133]], "fractional_positions": {"Sr": "0.0003 0.9873 0.9976", "Hf": "0.0186 0.0102 0.4988; 0.9862 0.2404 0.2463; 0.9857 0.2426 0.7508; 0.0173 0.5148 0.0027; 0.0189 0.5043 0.4968; 0.9850 0.7399 0.2568; 0.9901 0.7326 0.7305; 0.2329 0.0114 0.2513; 0.2342 0.0109 0.7514; 0.2620 0.2388 0.9985; 0.2672 0.2405 0.4998; 0.2351 0.5103 0.2491; 0.2352 0.5077 0.7520; 0.2710 0.7443 0.0006; 0.2712 0.7442 0.5010; 0.5173 0.0123 0.9998; 0.5188 0.0116 0.4992; 0.4825 0.2423 0.2493; 0.4840 0.2414 0.7495; 0.5115 0.5055 0.0012; 0.5172 0.5087 0.5020; 0.4831 0.7431 0.2523; 0.4852 0.7432 0.7501; 0.7362 0.0147 0.2464; 0.7362 0.0130 0.7459; 0.7660 0.2453 0.0004; 0.7696 0.2421 0.4991; 0.7338 0.5067 0.2540; 0.7347 0.5092 0.7531; 0.7480 0.7370 0.0114; 0.7649 0.7434 0.5024", "O": "0.1355 0.1492 0.1294; 0.1190 0.1477 0.3760; 0.1330 0.1446 0.6221; 0.1261 0.1586 0.8680; 0.0664 0.4157 0.1804; 0.1859 0.4102 0.4294; 0.0683 0.4129 0.6789; 0.1855 0.4178 0.9347; 0.1332 0.6517 0.1244; 0.1194 0.6443 0.3758; 0.1361 0.6446 0.6218; 0.1119 0.6512 0.8729; 0.0719 0.9080 0.2130; 0.1903 0.9160 0.4444; 0.0626 0.9133 0.6917; 0.1977 0.9050 0.9233; 0.3842 0.1053 0.1231; 0.3697 0.1062 0.3750; 0.3852 0.1066 0.6243; 0.3700 0.1042 0.8745; 0.3177 0.3417 0.1813; 0.4357 0.3402 0.4322; 0.3174 0.3412 0.6807; 0.4328 0.3395 0.9290; 0.3838 0.6054 0.1270; 0.3685 0.6062 0.3757; 0.3853 0.6056 0.6261; 0.3658 0.6075 0.8753; 0.3213 0.8427 0.1808; 0.4373 0.8417 0.4303; 0.3199 0.8404 0.6809; 0.4460 0.8383 0.9329; 0.6298 0.1479 0.1233; 0.6199 0.1459 0.3725; 0.6339 0.1482 0.6228; 0.6150 0.1442 0.8740; 0.5668 0.4097 0.1806; 0.6841 0.4106 0.4316; 0.5690 0.4130 0.6843; 0.6847 0.4169 0.9327; 0.6282 0.6421 0.1316; 0.6167 0.6466 0.3792; 0.6360 0.6458 0.6296; 0.6128 0.6437 0.8790; 0.5757 0.9060 0.1747; 0.6871 0.9114 0.4279; 0.5697 0.9114 0.6790; 0.7052 0.9135 0.9294; 0.8721 0.1186 0.1299; 0.8712 0.1032 0.3753; 0.8850 0.1068 0.6226; 0.8577 0.1240 0.8655; 0.8194 0.3475 0.1792; 0.9348 0.3398 0.4272; 0.8170 0.3442 0.6758; 0.9299 0.3560 0.9234; 0.8788 0.6083 0.1244; 0.8659 0.6065 0.3762; 0.8837 0.6001 0.6233; 0.8687 0.6449 0.8773; 0.8291 0.8490 0.1661; 0.9370 0.8342 0.4412; 0.8212 0.8415 0.6831"}}, "notes_on_the_results": {"doubts": ["The cell that is listed as tetragonal is so only on average. It has distorted with the cell's own period, and only 33% of the Hf and Zr that could have eight bonds keep them. An undistorted tetragonal phase would lie higher.", "In LDA, the Pbcn phase relaxed to a structure nearer to the polar phase. It ended 0.10 Å rms from the pure polar phase, with 0 atoms over 0.7 Å from its sites, and 7% of the way to the antipolar phase."]}, "run_times": ["one phase's search with PET-MAD, and its r²SCAN+rVV10 relaxations in our DFT code, 10 runs (95 atoms): 397 to 3,605 s each on 4 vCPUs (AMD EPYC).", "tighter r²SCAN+rVV10 relaxations of the phases in our DFT code, 6 runs (95 atoms): 59 to 172 s each on 8 vCPUs (AMD EPYC, Intel Xeon).", "r²SCAN+rVV10 single points in our DFT code, with a search for lower electronic states and Bader charges (95 atoms): 979 s on 16 vCPUs (AMD EPYC).", "the phases, bands and saddle relaxed again in r²SCAN, in our DFT code, with steps from PET-MAD (95 atoms): 1,527 s on 8 vCPUs (AMD EPYC).", "tighter r²SCAN relaxations of the phases in our DFT code (95 atoms): 289 s on 8 vCPUs (AMD EPYC).", "r²SCAN single points in our DFT code, with a search for lower electronic states (95 atoms): 796 s on 16 vCPUs (Intel Xeon).", "the phases, bands and saddle relaxed again in PBEsol, in our DFT code, with steps from PET-MAD (95 atoms): 3,112 s on 8 vCPUs (Intel Xeon).", "tighter PBEsol relaxations of the phases in our DFT code (95 atoms): 1,463 s on 8 vCPUs (Intel Xeon).", "PBEsol single points in our DFT code, with a search for lower electronic states (95 atoms): 140 s on 16 vCPUs (Intel Xeon).", "the phases, bands and saddle relaxed again in LDA, in our DFT code, with steps from PET-MAD (95 atoms): 1,840 s on 8 vCPUs (AMD EPYC).", "tighter LDA relaxations of the phases in our DFT code (95 atoms): 348 s on 8 vCPUs (Intel Xeon).", "LDA single points in our DFT code, with a search for lower electronic states (95 atoms): 162 s on 16 vCPUs (Intel Xeon).", "HSE06 single points in our DFT code, with a search for lower electronic states (95 atoms): 90 s on one H200.", "r²SCAN+rVV10 single points in our DFT code, with a search for lower electronic states (95 atoms): 124 s on 16 vCPUs (AMD EPYC).", "HSE06 single points in our DFT code, with a search for lower electronic states (95 atoms): 86 s on one H100."]}